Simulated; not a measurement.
{"formula": "Nb4Fe2N", "space_group": "Fd-3m", "property": "surface energy and work function", "of": {"face": "(1 0 0)", "termination": "half a plane of Nb, with Nb at 0.76 Å beneath it as cut"}, "method": {"name": "r²SCAN on a slab", "program": "dft", "known_error": "In our r²SCAN tests on four faces of Fe and Ni, work functions were 0.25 to 1.0 eV too low, and Fe's mean surface energy matched measurement; other magnets' are untested."}, "notes": ["The slab was started in the crystal's magnetic order, and no other was tried at the face.", "The surface stress is rough: in our test on one face of a metal, it went from 0.8 to 1.9 N/m with the mesh and the thickness.", "The moments are sizes, for each element's outermost atoms, however deep those lie. Each is within a sphere whose radius is about 0.4 of its atom's shortest bond, so a change in that bond at the face changes the value by that alone.", "The cut leaves half of one plane on each side, and a face that ends in a whole plane can have very different values.", "The cut breaks 35.1 Nb–Nb (3.04 to 3.11 Å), 23.4 Nb–Fe (2.52 to 3.05 Å), 5.9 Fe–Fe (2.69 Å) and 5.9 Nb–N (2.18 Å) bonds per nm², for the two new faces together.", "The slab is bare and stoichiometric. A learned potential (PET-OMat) chose its cut and starting positions, from which r²SCAN relaxed it. A reconstruction may have been missed, and no other thickness was tried.", "The remaining notes are on the crystal's structure and ground state.", "r²SCAN can give a metal moments that are too large, or that the real one lacks, and can choose the wrong order."], "structure": {"origin_choice": 2, "cell": {"a": 11.687}, "sites": [["Nb", "16c", 0, 0, 0], ["Nb", "48f", 0.4403, 0.125, 0.125], ["Fe", "32e", 0.2065, 0.2065, 0.2065], ["N", "16d", 0.5, 0.5, 0.5]], "relaxed_in": "r²SCAN", "starting_structure": "a calculated one from the Materials Project", "slab": {"atoms": 56, "thickness_A": 11.7, "surface_cell": {"a": 8.26, "b": 8.26, "gamma": 90.0}}}, "values": {"surface_energy_J_per_m2": 3.0, "work_function_eV": 3.44, "tensile_surface_stress_averaged_over_directions_N_per_m": 1.8, "outer_atoms_move_out_from_slab_middle_A": {"Nb": -0.36}, "moment_within_spheres_of_topmost_atoms_μB": {"Fe": 2.69}, "their_moment_within_spheres_in_the_crystal_μB": {"Fe": 2.53}}, "ground_state": {"method": "r²SCAN", "program": "dft", "energy_above_hull_meV_per_atom": 0, "magnetic_order": "ferromagnetic"}, "notes_on_the_results": {"notes": ["Another cut of this face gives 2.91 J/m², as the mean of its two sides."]}, "run_times": {"this_property": ["The learned potential PET-OMat, first guess at the structure, which DFT may not use (28 atoms): 7 s on 4 vCPUs (Intel Xeon).", "The learned potential PET-OMat, screening and relaxations of candidate slabs, 3 runs (at most 96 atoms): from 71 s (1 face) to 3.0 min (4 faces) on 16 vCPUs, summing to 5.6 min.", "r²SCAN relaxation in a fixed cell, 5 runs (spin-polarised, cell with vacuum): from 2.4 min (56 atoms, 25 k-points, 7 steps) to 12 min (84 atoms, 20 k-points, 6 steps) on 16 vCPUs (AMD EPYC), summing to 32 min.", "r²SCAN single point, 8 runs (spin-polarised): from 2.2 min (28 atoms, 490 k-points) to 11 min (84 atoms, 35 k-points, cell with vacuum) on 16 vCPUs, summing to 35 min.", "Together these used 19 vCPU-hours.", "These runs were for 5 cuts of its faces together."]}}